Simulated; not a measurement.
{"film": "amorphous In–Ga–Zn oxide (In:Ga:Zn = 1:1:2)", "defect": "one added H", "series": "Added H atoms in amorphous In–Ga–Zn oxide (In:Ga:Zn = 1:1:2), from site to site", "method": "Plane-wave PAW DFT in our DFT code, at the one k-point (¼, ¼, ¼) and at the film's own fixed lattice. r²SCAN found the structures, with the middle of a smooth cutoff at 330 eV in the searches and then at 540 eV. HSE06, DD-PBE0 and HISS are single points at those structures, at 510 eV. DD-PBE0 has 1/ε∞ = 0.28 of exact exchange, by the film's calculated ε∞, and HISS is a double range-separated hybrid. An even number of electrons was relaxed without spin, and then tested for a lower magnetic state in r²SCAN, but in the hybrids only at saddles with a narrow gap. \"HSE06, relaxed\" is no single point, but has each structure converged again in HSE06. At each charge DFT relaxed starting structures about the site, and for a full shell that stayed there a learned potential proposed more. The lowest form at the site was taken, which needn't be the lowest in the cell. Where hops were searched, it then settled, step by step, into any lower minimum that it reaches with its electrons kept, either over less than 0.2 eV or, if that minimum is no hop away, by a way no higher than its lowest hop. Values are for the settled form unless they say otherwise. H was searched throughout one sphere, of radius 3.5 Å about an O, so its forms lie at different places. At +1 it's a hydroxyl. At −1 it was searched as H⁻ on metal, and separately as a hydroxyl beside two electrons that metals trap within 4.2 Å of the H, and a level takes the lower of those in each method unless it says otherwise. That second search mostly began by drawing two metals together as the O between them made way. It had no learned potential, hops or settling, so how fast its form arises is unknown, and charge 0 wasn't started from it. A hop moves an O or H by over 1.5 Å to another site, or changes what an H is bonded to. It keeps any trapped electrons at every minimum and saddle on its way, and in r²SCAN has a barrier back of at least 0.15 eV. Its barrier is r²SCAN's highest saddle over the start, with no zero-point energy or correction for images. Where it has several, those within 0.1 eV of that one were tested too, and some lower ones, as where its prefactor is large. Its rate adds the waiting time over any of them that lengthens the wait by a quarter or more in some method. An untested one may still be the slowest. A rate is along that one way, and counts no time in any minimum but the start. A hop's end may fall further. A single hop may be undone, so these aren't the activation energies of diffusion. Climbing-image nudged elastic bands (NEBs) ran towards the likeliest neighbouring minima. A saddle was sought at each hump, and any that converged was relaxed down both sides, until saddles, or NEBs with no hump, joined the two ends, or a few rounds had run. The lowest hops found are given, with each sort of end in turn. Rates are from harmonic transition-state theory with quantum modes and no thermal expansion, times Skodje and Truhlar's tunnelling factor for a parabolic barrier. A prefactor is one saddle's rate divided by exp(−barrier/kT), so it includes the zero-point energy, which the barrier leaves out. Every method's rate has r²SCAN's prefactor, in which any other mode within 15 cm⁻¹ of zero counts as 15. The modes are the whole cell's, at the lower cutoff. Structures and charges are r²SCAN's. In, Ga and Zn count as bonded to O within 2.65, 2.35 and 2.5 Å, and to H within 2.45, 2.2 and 2.25. A bond to O is broken or made if it passes that by 0.15 Å on both sides. Coordinates are in Å from the O, the vacant site, the H or the middle of two H.", "film's_making": "The film is modelled by 8 cubic, periodic and stoichiometric cells of 162 atoms, with no surface and no hydrogen of their own. A learned potential cooled each from a melt, at 30 K/ps from 1,900 to 700 K, at no pressure. Most compositions were cooled more slowly, but those like this one then tend to crystallise. r²SCAN relaxed the cells to zero pressure, though a cube keeps a shear stress of about 1 GPa, and aged them: it put a vacancy (neutral, and +2) or a proton at each O, or a hydride beside each metal atom, relaxed, undid that and relaxed again, and kept any form that was over 0.04 eV lower with no O–O or metal–metal bond. A wider search can still find lower ones. A sputtered or ALD film isn't made so, and its structure may differ.", "known_errors": "At 34 sites r²SCAN's search was repeated with twice the effort and another seed. Of their 50 lowest barriers, 37 stayed within 0.05 eV. The rest moved by a median of 24%, and three several-fold, mostly as the defect began in another form. At the full cutoff and with opposite finite differences, 12 hops' r²SCAN prefactors moved by 0.08 of a decade (root mean square; 20%), but the harmonic approximation itself wasn't tested. Converged again in cells eight times as large, in r²SCAN at the lower cutoff, 61 barriers moved by 0.10 eV (root mean square; 12% of their mean), and most where the defect rearranges the film widely. Nine more had saddles whose filled level lay over r²SCAN's conduction edge or within 0.3 eV of it, and at least four of those ionised. Even with their electrons kept at the defect, the nine fell by 25% on average (17% in HSE06 at those structures), and two by over 75%. At the same structures, 31 r²SCAN barriers differed in VASP by 0.05 eV (root mean square; 6%). Against the RPA at the same structures, 36 barriers of defects with H were on average 12% lower in r²SCAN, and 7 to 8% in HSE06 and DD-PBE0, while HISS's scattered by 12%. For 24 of bare vacancies, the root mean square difference was 5% in HSE06 and DD-PBE0, 10% in r²SCAN and 14% in HISS. ", "lab_check": "We found no measurement of single hops in a film, or of H⁻'s, so only H⁺'s long-range diffusion was tested. For H⁺ in crystalline In₂O₃, HSE06's diffusivity at 450 °C was 6 times the measured one, within our bar of 30 times, but its activation energy was 44% (0.21 eV) too high, which misses our bar of 25%. In amorphous InGaZnO₄, HSE06's diffusivity (a geometric mean of eight cells) was off from four measured ones by a factor of 12 (from the logarithms' root mean square), within the bar of 30, being about 12 times too low at 100 °C and 19 times too high at 400. Its activation energy was 54% (0.44 eV) over the slope through those four, which misses the bar of 25%, and the other methods' were 46 to 68% over. The search was widened after the first comparison, in which HSE06 had a factor of 14 and 61%. The four are from one study, by way of a later paper's figure, of films rich in H whose ratio we took to be 1:1:1, and don't lie on one line: deuterium's slope up to 200 °C is 0.89 eV, and H's from 300 °C is 1.29. In crystalline ZnO, where we set no bar as measured slopes disagree, HSE06's diffusivity at 300 °C was about 85 times two measured ones, which traps may lower. Models of films' anneals and transistors' drift that were built on like calculations have missed their tests against measurements.", "cell": {"atoms": "In18 Ga18 Zn36 O90", "side_Å": 12.81, "film's_density_g/cm³": 5.67}, "site": "cell 1, site 132, an O that was chosen at random, apart from its cell's others", "charges": [{"charge": "+1", "start": {"hydrogen_is": "a hydroxyl", "hydrogen": [{"nearest_O_Å": 1.02, "next_O_Å": 1.52, "between_those_O_Å": 2.54, "nearest_O's_metals": "Zn at 1.96 Å (4 O), Zn at 2.00 Å (5 O), In at 2.29 Å (6 O)", "Bader_charge_e": 0.63}]}, "search": "18 relaxations at neighbouring places, 33 NEBs and 37 saddles", "hops": [{"hop": "the proton moves to another O", "saddles_on_the_way": 5, "at_the_highest": "a rearrangement on the way", "H_moves_Å": [2.94], "film's_change": {"furthest_move": "Zn by 2.08 Å", "move_over_0.5_Å": "6 Zn, 7 O and 1 In", "bonds_broken": "8 Zn–O", "bonds_made": "4 In–O and 6 Zn–O"}, "saddle": {"its_unstable_mode_moves_most": "H", "hydrogen": [{"nearest_O_Å": 0.977, "next_O_Å": 1.98, "between_those_O_Å": 2.75, "nearest_O's_metals": "Zn at 1.98 Å (4 O), Zn at 2.09 Å (4 O), In at 2.44 Å (6 O)", "Bader_charge_e": 0.6}], "atoms_within_3.5_Å_of_the_moving_H_xyz": "H 0.00 0.00 0.00; O 0.74 -0.58 0.28; O -1.96 -0.24 -0.16; Zn 1.78 -0.49 -1.40; O -0.43 2.12 -0.94; In -1.27 -1.65 1.17; Zn 1.24 2.11 0.31; O -0.08 -0.37 -2.48; O 0.63 1.86 2.12; Zn 1.94 -1.78 1.50; In -2.00 -0.98 -2.06; In -2.42 1.86 -0.24; O 2.70 1.28 -0.78; Zn 0.16 1.60 -2.82; Zn -1.22 1.41 2.78; O 0.39 -2.97 1.57; O -1.18 -0.58 3.17; O -1.48 -3.11 -0.52", "imaginary_wavenumber_cm⁻¹": 105}, "end": {"hydrogen_is": "a hydroxyl", "hydrogen": [{"nearest_O_Å": 0.985, "next_O_Å": 1.88, "between_those_O_Å": 2.85, "nearest_O's_metals": "Zn at 2.17 Å (5 O), In at 2.17 Å (6 O), In at 2.23 Å (5 O)", "Bader_charge_e": 0.6}]}, "end_over_the_start_eV": {"r²SCAN": 0.49, "HSE06": 0.63, "DD-PBE0": 0.64, "HISS": 0.67, "HSE06, relaxed": 0.56}, "barrier_eV": {"r²SCAN": 0.71, "HSE06": 0.78, "DD-PBE0": 0.77, "HISS": 0.71}, "barrier's_range_across_methods": {"eV": 0.08, "percent_of_their_mean": 10}, "zero-point_change_eV": -0.01, "other_saddles_that_slow_it": [{"over_r²SCAN's_highest_eV": {"r²SCAN": -0.02, "HSE06": -0.06, "DD-PBE0": -0.07, "HISS": -0.09}, "imaginary_wavenumber_cm⁻¹": 57, "zero-point_change_eV": 0.01, "prefactor_THz": {"100 °C": 9.4, "250 °C": 13.0, "400 °C": 15.0}}, {"over_r²SCAN's_highest_eV": {"r²SCAN": -0.02, "HSE06": 0.06, "DD-PBE0": 0.1, "HISS": 0.24}, "imaginary_wavenumber_cm⁻¹": 864, "zero-point_change_eV": -0.14, "prefactor_THz": {"100 °C": 4200.0, "250 °C": 1600.0, "400 °C": 990.0}}, {"over_r²SCAN's_highest_eV": {"r²SCAN": -0.2, "HSE06": -0.17, "DD-PBE0": -0.15, "HISS": -0.01}, "imaginary_wavenumber_cm⁻¹": 72, "zero-point_change_eV": -0.02, "prefactor_THz": {"100 °C": 5.0, "250 °C": 4.9, "400 °C": 4.9}}, {"over_r²SCAN's_highest_eV": {"r²SCAN": -0.21, "HSE06": -0.17, "DD-PBE0": -0.14, "HISS": -0.03}, "imaginary_wavenumber_cm⁻¹": 71, "zero-point_change_eV": -0.03, "prefactor_THz": {"100 °C": 53.0, "250 °C": 59.0, "400 °C": 65.0}}], "rates": {"100 °C": {"prefactor_THz": 60.0, "log10_of_the_rate_per_second": {"r²SCAN": 3.6, "HSE06": 2.9, "DD-PBE0": 3.0, "HISS": 2.6}, "range_in_decades": 1.0, "H's_rate_over_D's": 0.9}, "250 °C": {"prefactor_THz": 73.0, "log10_of_the_rate_per_second": {"r²SCAN": 6.4, "HSE06": 5.9, "DD-PBE0": 5.9, "HISS": 5.7}, "range_in_decades": 0.7, "H's_rate_over_D's": 0.9}, "400 °C": {"prefactor_THz": 83.0, "log10_of_the_rate_per_second": {"r²SCAN": 7.9, "HSE06": 7.5, "DD-PBE0": 7.5, "HISS": 7.3}, "range_in_decades": 0.6, "H's_rate_over_D's": 0.9}}, "notes": ["At the saddle, a run in relaxed HSE06 failed.", "Its rates, and H's over D's (in r²SCAN), count the other saddles given too, while the barrier and the prefactor beside them are those of r²SCAN's highest alone. A height over it is from single points at both saddles, as the search left them, with spin tested only at a narrow gap."]}, {"hop": "the proton moves to another O", "saddles_on_the_way": 4, "H_moves_Å": [2.47], "film's_change": {"furthest_move": "Zn by 1.66 Å", "move_over_0.5_Å": "4 Zn and 5 O", "bonds_broken": "5 Zn–O", "bonds_made": "2 In–O and 3 Zn–O"}, "saddle": {"its_unstable_mode_moves_most": "H", "hydrogen": [{"nearest_O_Å": 1.129, "next_O_Å": 1.33, "between_those_O_Å": 2.43, "nearest_O's_metals": "In at 2.10 Å (5 O), In at 2.12 Å (4 O), In at 2.27 Å (5 O)", "Bader_charge_e": 0.62}], "atoms_within_3.5_Å_of_the_moving_H_xyz": "H 0.00 0.00 0.00; O -1.13 -0.07 -0.04; O 1.27 -0.19 0.37; In -0.83 -1.58 1.38; O 0.39 -0.24 -2.41; O 0.04 2.29 -0.89; Zn 2.21 -0.39 -1.28; Zn 1.63 1.98 0.40; In -1.50 -0.87 -1.97; In -1.90 2.07 -0.15; Zn 2.31 -1.38 1.55; O -1.01 -2.94 -0.39; O 1.11 1.99 2.27; Zn 0.66 1.75 -2.73; O 0.88 -2.78 1.67; Zn -0.73 1.56 2.91; O -0.71 -0.44 3.31", "imaginary_wavenumber_cm⁻¹": 384}, "end": {"hydrogen_is": "a hydroxyl", "hydrogen": [{"nearest_O_Å": 0.985, "next_O_Å": 1.94, "between_those_O_Å": 2.66, "nearest_O's_metals": "In at 2.13 Å (5 O), In at 2.17 Å (6 O), In at 2.28 Å (5 O)", "Bader_charge_e": 0.61}]}, "end_over_the_start_eV": {"r²SCAN": 0.79, "HSE06": 0.91, "DD-PBE0": 0.92, "HISS": 0.95, "HSE06, relaxed": 0.9}, "barrier_eV": {"r²SCAN": 0.95, "HSE06": 1.03, "DD-PBE0": 1.04, "HISS": 1.02, "HSE06, relaxed": 1.03}, "barrier's_range_across_methods": {"eV": 0.08, "percent_of_their_mean": 8}, "zero-point_change_eV": -0.08, "rates": {"100 °C": {"prefactor_THz": 850.0, "log10_of_the_rate_per_second": {"r²SCAN": 2.1, "HSE06": 1.0, "DD-PBE0": 1.0, "HISS": 1.1, "HSE06, relaxed": 1.1}, "range_in_decades": 1.1, "H's_rate_over_D's": 2.4}, "250 °C": {"prefactor_THz": 500.0, "log10_of_the_rate_per_second": {"r²SCAN": 5.5, "HSE06": 4.8, "DD-PBE0": 4.7, "HISS": 4.8, "HSE06, relaxed": 4.8}, "range_in_decades": 0.8, "H's_rate_over_D's": 1.9}, "400 °C": {"prefactor_THz": 370.0, "log10_of_the_rate_per_second": {"r²SCAN": 7.4, "HSE06": 6.9, "DD-PBE0": 6.8, "HISS": 6.9, "HSE06, relaxed": 6.9}, "range_in_decades": 0.6, "H's_rate_over_D's": 1.6}}}, {"hop": "the proton moves to another O", "saddles_on_the_way": 3, "H_moves_Å": [1.17], "film's_change": {"furthest_move": "Zn by 1.62 Å", "move_over_0.5_Å": "3 Zn, 5 O and 1 In", "bonds_broken": "1 In–O and 4 Zn–O", "bonds_made": "3 In–O and 3 Zn–O"}, "saddle": {"its_unstable_mode_moves_most": "H", "hydrogen": [{"nearest_O_Å": 1.181, "next_O_Å": 1.27, "between_those_O_Å": 2.42, "nearest_O's_metals": "Zn at 1.95 Å (4 O), Zn at 2.17 Å (5 O), In at 2.19 Å (6 O)", "Bader_charge_e": 0.6}], "atoms_within_3.5_Å_of_the_moving_H_xyz": "H 0.00 0.00 0.00; O -0.35 -0.18 -1.11; O 0.50 -0.23 1.15; Zn 1.00 -1.69 -0.34; In -2.30 -1.03 -0.58; O -0.60 2.48 0.43; In 1.15 1.79 1.63; O 2.65 -0.53 -0.46; O -0.79 -2.63 -0.13; Zn -0.77 -0.24 2.64; O -2.41 0.01 1.48; Zn 0.00 2.58 -1.39; Zn 0.37 0.00 -2.91; Ga 2.74 1.15 -1.08; O 1.50 1.71 -2.39; Zn -2.42 1.99 1.11", "imaginary_wavenumber_cm⁻¹": 892}, "end": {"hydrogen_is": "a hydroxyl", "hydrogen": [{"nearest_O_Å": 0.99, "next_O_Å": 1.72, "between_those_O_Å": 2.65, "nearest_O's_metals": "Zn at 1.99 Å (4 O), In at 2.21 Å (6 O), Zn at 2.42 Å (5 O)", "Bader_charge_e": 0.6}]}, "end_over_the_start_eV": {"r²SCAN": 0.77, "HSE06": 0.92, "DD-PBE0": 0.95, "HISS": 1.04, "HSE06, relaxed": 0.92}, "barrier_eV": {"r²SCAN": 1.05, "HSE06": 1.21, "DD-PBE0": 1.26, "HISS": 1.38, "HSE06, relaxed": 1.22}, "barrier's_range_across_methods": {"eV": 0.33, "percent_of_their_mean": 27}, "zero-point_change_eV": -0.15, "rates": {"100 °C": {"prefactor_THz": 2900.0, "log10_of_the_rate_per_second": {"r²SCAN": 1.3, "HSE06": -0.9, "DD-PBE0": -1.5, "HISS": -3.2, "HSE06, relaxed": -1.0}, "range_in_decades": 4.5, "H's_rate_over_D's": 3.8}, "250 °C": {"prefactor_THz": 920.0, "log10_of_the_rate_per_second": {"r²SCAN": 4.9, "HSE06": 3.3, "DD-PBE0": 2.9, "HISS": 1.6, "HSE06, relaxed": 3.2}, "range_in_decades": 3.2, "H's_rate_over_D's": 2.5}, "400 °C": {"prefactor_THz": 530.0, "log10_of_the_rate_per_second": {"r²SCAN": 6.9, "HSE06": 5.6, "DD-PBE0": 5.3, "HISS": 4.4, "HSE06, relaxed": 5.6}, "range_in_decades": 2.5, "H's_rate_over_D's": 2.0}}}]}, {"charge": "−1", "start": {"hydrogen_is": "H on metal", "hydrogen": [{"nearest_O_Å": 2.677, "its_metals": "Ga at 1.58 Å (3 O), Zn at 2.09 Å (4 O)", "Bader_charge_e": -0.42}]}, "search": "40 relaxations at neighbouring places, 22 NEBs and 22 saddles", "ionising": "It can give electrons to the conduction band, as it becomes a hydroxyl. In r²SCAN the lowest such way found has its top 1.48 eV over the start. That is only an upper bound, and has no rate, since the band lies well over its true edge at this k-point.", "hops": [{"hop": "H moves among the metals", "saddles_on_the_way": 2, "at_the_highest": "a rearrangement on the way", "H_moves_Å": [1.54], "film's_change": {"furthest_move": "Ga by 1.58 Å", "move_over_0.5_Å": "1 Ga, 4 O, 2 Zn and 1 In", "bonds_broken": "2 Zn–O", "bonds_made": "2 In–O, 1 Ga–O and 1 Zn–O"}, "saddle": {"its_unstable_mode_moves_most": "Ga", "hydrogen": [{"nearest_O_Å": 2.685, "its_metals": "Zn at 1.63 Å (3 O), Ga at 2.13 Å (3 O)", "Bader_charge_e": -0.45}], "moving_O's_metals": "Zn at 1.99 Å (4 O), Zn at 2.08 Å (4 O), In at 2.15 Å (6 O)", "atoms_within_3.5_Å_of_the_moving_O_xyz": "O 0.00 0.00 0.00; Zn -1.72 0.24 0.98; Zn -0.99 -1.70 -0.68; In 1.69 0.98 -0.90; Ga 1.66 -0.46 1.74; O -1.88 -1.78 1.06; O 2.87 -0.32 0.40; O 1.69 -0.66 -2.33; O 1.00 0.95 2.64; O 1.09 -2.13 2.09; O -3.20 0.93 -0.22; Zn -2.66 0.42 -2.08; O 2.04 2.72 0.55; Ga 0.48 0.28 -3.41", "imaginary_wavenumber_cm⁻¹": 156}, "end": {"hydrogen_is": "H on metal", "hydrogen": [{"nearest_O_Å": 2.485, "its_metals": "Zn at 1.69 Å (4 O), Zn at 1.83 Å (3 O), Zn at 2.17 Å (4 O)", "Bader_charge_e": -0.46}]}, "end_over_the_start_eV": {"r²SCAN": 0.37, "HSE06": 0.37, "DD-PBE0": 0.36, "HISS": 0.29}, "barrier_eV": {"r²SCAN": 0.83, "HSE06": 0.85, "DD-PBE0": 0.86, "HISS": 0.9, "HSE06, relaxed": 0.85}, "barrier's_range_across_methods": {"eV": 0.07, "percent_of_their_mean": 8}, "zero-point_change_eV": -0.02, "rates": {"100 °C": {"prefactor_THz": 9.9, "log10_of_the_rate_per_second": {"r²SCAN": 1.8, "HSE06": 1.6, "DD-PBE0": 1.4, "HISS": 0.8, "HSE06, relaxed": 1.6}, "range_in_decades": 1.0, "H's_rate_over_D's": 1.2}, "250 °C": {"prefactor_THz": 8.7, "log10_of_the_rate_per_second": {"r²SCAN": 5.0, "HSE06": 4.8, "DD-PBE0": 4.6, "HISS": 4.3, "HSE06, relaxed": 4.8}, "range_in_decades": 0.7, "H's_rate_over_D's": 1.1}, "400 °C": {"prefactor_THz": 8.1, "log10_of_the_rate_per_second": {"r²SCAN": 6.7, "HSE06": 6.6, "DD-PBE0": 6.5, "HISS": 6.2, "HSE06, relaxed": 6.6}, "range_in_decades": 0.5, "H's_rate_over_D's": 1.1}}, "notes": ["At the end, relaxing in HSE06 led to another structure, with a move of 0.8 Å, so that has no value."]}, {"hop": "H moves among the metals", "saddles_on_the_way": 5, "H_moves_Å": [4.21], "film's_change": {"furthest_move": "Ga by 1.49 Å", "move_over_0.5_Å": "1 Ga, 1 Zn and 4 O", "bonds_broken": "1 Zn–O", "bonds_made": "2 Ga–O and 1 Zn–O"}, "saddle": {"its_unstable_mode_moves_most": "H", "hydrogen": [{"nearest_O_Å": 2.283, "its_metals": "Ga at 1.81 Å (4 O), In at 2.07 Å (5 O), In at 2.11 Å (4 O)", "Bader_charge_e": -0.5}], "atoms_within_3.5_Å_of_the_moving_H_xyz": "H 0.00 0.00 0.00; Ga 0.42 0.73 -1.60; In -0.88 1.56 1.04; In 0.59 -1.36 1.50; O -0.01 -1.09 -2.01; O 0.38 2.26 -0.51; O 0.55 0.55 2.30; O -1.49 -1.63 1.02; Zn -1.55 -1.65 -0.92; O 1.85 -2.32 0.12; Ga 1.26 -2.40 -1.68; O -2.70 1.93 -0.14; O -2.70 -0.42 -1.92; O 2.09 0.87 -2.46; O -0.71 1.36 -3.03", "imaginary_wavenumber_cm⁻¹": 94}, "end": {"hydrogen_is": "H on metal", "hydrogen": [{"nearest_O_Å": 2.306, "its_metals": "In at 1.75 Å (5 O), Zn at 2.15 Å (4 O), Ga at 2.20 Å (4 O)", "Bader_charge_e": -0.41}]}, "end_over_the_start_eV": {"r²SCAN": 0.51, "HSE06": 0.46, "DD-PBE0": 0.45, "HISS": 0.44, "HSE06, relaxed": 0.44}, "barrier_eV": {"r²SCAN": 0.87, "HSE06": 0.82, "DD-PBE0": 0.83, "HISS": 0.88, "HSE06, relaxed": 0.82}, "barrier's_range_across_methods": {"eV": 0.06, "percent_of_their_mean": 7}, "zero-point_change_eV": -0.02, "other_saddles_that_slow_it": [{"over_r²SCAN's_highest_eV": {"r²SCAN": -0.04, "HSE06": 0.04, "DD-PBE0": 0.04, "HISS": 0.02}, "imaginary_wavenumber_cm⁻¹": 156, "zero-point_change_eV": -0.03, "prefactor_THz": {"100 °C": 27.0, "250 °C": 24.0, "400 °C": 23.0}}, {"over_r²SCAN's_highest_eV": {"r²SCAN": -0.04, "HSE06": 0.03, "DD-PBE0": 0.03, "HISS": 0.02}, "imaginary_wavenumber_cm⁻¹": 156, "zero-point_change_eV": -0.02, "prefactor_THz": {"100 °C": 9.9, "250 °C": 8.7, "400 °C": 8.1}}], "rates": {"100 °C": {"prefactor_THz": 3.9, "log10_of_the_rate_per_second": {"r²SCAN": 0.8, "HSE06": 1.2, "DD-PBE0": 1.0, "HISS": 0.4, "HSE06, relaxed": 1.1}, "range_in_decades": 0.7, "H's_rate_over_D's": 1.2}, "250 °C": {"prefactor_THz": 3.5, "log10_of_the_rate_per_second": {"r²SCAN": 4.1, "HSE06": 4.3, "DD-PBE0": 4.2, "HISS": 3.8, "HSE06, relaxed": 4.3}, "range_in_decades": 0.5, "H's_rate_over_D's": 1.2}, "400 °C": {"prefactor_THz": 3.4, "log10_of_the_rate_per_second": {"r²SCAN": 5.9, "HSE06": 6.1, "DD-PBE0": 6.0, "HISS": 5.7, "HSE06, relaxed": 6.1}, "range_in_decades": 0.4, "H's_rate_over_D's": 1.1}}, "notes": ["Its rates, and H's over D's (in r²SCAN), count the other saddles given too, while the barrier and the prefactor beside them are those of r²SCAN's highest alone. A height over it is from single points at both saddles, as the search left them, with spin tested only at a narrow gap. Relaxed HSE06 takes HSE06's."]}]}], "note_on_the_runs": "A run of rough relaxations has up to four, with the time of all and the steps of the longest.", "run_times": ["rough r²SCAN relaxations of a search, in our DFT code, 6 runs (163 atoms): 231 to 1,135 s each on 4 vCPUs (AMD EPYC, Intel Xeon).", "rough r²SCAN bands, with their saddles and descents, in our DFT code, 55 runs (163 atoms): 75 to 3,070 s each on 8 vCPUs (AMD EPYC, Intel Xeon).", "r²SCAN saddle search and single point, in our DFT code, 6 runs (163 atoms): 251 to 457 s each on 8 vCPUs (AMD EPYC, Intel Xeon).", "single points in HSE06, DD-PBE0, HISS, with the search for lower states, in our DFT code, 6 runs (163 atoms): 38 to 40 s each on one H100.", "r²SCAN relaxation and single point, in our DFT code, 5 runs (163 atoms): 158 to 306 s each on 8 vCPUs (AMD EPYC, Intel Xeon).", "HSE06 relaxation and single point, in our DFT code, 3 runs (163 atoms): 22 to 24 s each on one H100.", "the whole cell's rough r²SCAN force constants, by finite differences, in our DFT code, 9 runs (163 atoms): 167 to 221 s each on one H100.", "HSE06 saddle search and single point, in our DFT code, 2 runs (163 atoms): 27 to 29 s each on one H100.", "rough r²SCAN relaxations of a search, in our DFT code, 10 runs (163 atoms): 283 to 475 s each on 8 vCPUs (AMD EPYC).", "single points in HSE06, DD-PBE0, HISS, with the search for lower states, in our DFT code, 4 runs (163 atoms): 36 to 41 s each on one H200.", "HSE06 saddle search and single point, in our DFT code, 2 runs (163 atoms): 33 to 41 s each on one H200.", "HSE06 relaxation and single point, in our DFT code, 2 runs (163 atoms): 22 to 39 s each on one H200.", "the whole cell's rough r²SCAN force constants, by finite differences, in our DFT code, 3 runs (163 atoms): 165 to 176 s each on one H200.", "single points in r²SCAN, HSE06, DD-PBE0, HISS, with the search for lower states, in our DFT code, 9 runs (163 atoms): 39 to 68 s each on one H100."]}